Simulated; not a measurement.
{"formula": "NaTbIn2Cl6", "space_group": "P2_1/c", "property": "Bader charges", "method": {"name": "r²SCAN+rVV10, with Bader's analysis of the density", "program": "our DFT code", "known_error": "In our tests on ten compounds of lanthanides with 4f in the core, our DFT code's charge on the lanthanide was 0.03 to 0.08 e higher than VASP's, and no other element's differed by more."}, "notes": ["A Bader charge is not an oxidation state: in a salt it's usually smaller, and in an alloy it also counts how the atoms share the space.", "Our own script averages the atoms' charges, and gives any maximum of the density on a bond between two like atoms of a non-metal or metalloid to those atoms.", "The remaining notes are on the crystal's structure and ground state.", "Tb is calculated as trivalent, with its 4f electrons held in the core, so their moment and levels are left out. Its PAW file is pslibrary's, regenerated with an added f projector that was set by agreement with VASP.", "The gap in r²SCAN+rVV10 is usually too narrow, but the 4f levels that are left out, above all Pr's and Tb's, can really lie inside a wide gap, and make the real one narrower still."], "values": {"mean_charges_e": {"Na": 0.88, "Tb": 2.12, "In": 0.82, "Cl": -0.77}, "mean_basin_volumes_Å3": {"Na": 8.9, "Tb": 15.3, "In": 30.3, "Cl": 32.4}}, "structure": {"cell": {"a": 7.116, "b": 7.542, "c": 12.509, "beta": 123.69}, "sites": [["Na", "2a", 0, 0, 0], ["Tb", "2d", 0.5, 0, 0.5], ["In", "4e", 0.2281, 0.0697, 0.7462], ["Cl", "4e", 0.1515, 0.1856, 0.4605], ["Cl", "4e", 0.2738, 0.7022, 0.4572], ["Cl", "4e", 0.3463, 0.0182, 0.2534]], "relaxed_in": "r²SCAN+rVV10", "starting_structure": "a calculated one from the Alexandria database"}, "ground_state": {"method": "r²SCAN+rVV10", "program": "our DFT code", "energy_above_hull_meV_per_atom": 21, "magnetic_order_without_4f_moments": "none"}, "run_times": {"this_property": ["Our DFT code, r²SCAN+rVV10 single point with Bader charges (20 atoms, 72 k-points): 28 s on 16 vCPUs (Intel Xeon)."]}}